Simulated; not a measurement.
{"formula": "GeSeBr", "space_group": "C2/m", "property": "refractive index and optical absorption", "method": {"name": "r²SCAN+rVV10 by independent particles, moved to HSE06's gap, without excitons, local fields, phonons or spin–orbit coupling", "program": "dft", "known_error": "In our tests on 54 crystals with direct gaps over 1.2 eV, it missed the refractive index measured below the gap by 3% on average, while Abbe numbers were about a quarter too high, and absorption near the edge was often only half the measured."}, "notes": ["Local fields would lower the index and the absorption most for light polarised perpendicular to its chains.", "The onsets share the error of HSE06's gap. In our tests on 150 semiconductors to which it gave 1 to 4 eV, HSE06 missed the measured gap by 0.3 eV on average, and was up to about 1 eV too narrow in ionic ones.", "Coordinates of k are in the reciprocal axes of the conventional cell.", "The remaining notes are on the crystal's structure and ground state.", "The gap in r²SCAN+rVV10 is typically 20 to 30% too narrow, by our tests."], "structure": {"cell": {"a": 13.82, "b": 3.645, "c": 9.972, "beta": 131.61}, "sites": [["Ge", "4i", 0.0908, 0, 0.1619], ["Se", "4i", 0.4173, 0, 0.6938], ["Br", "4i", 0.2755, 0, 0.2021]], "relaxed_in": "r²SCAN+rVV10", "starting_structure": "a calculated one from the Alexandria database"}, "values": {"refractive_index_at_long_wavelengths": 2.28, "electronic_permittivity": 5.22, "refractive_index_at_589_nm": 2.47, "refractive_index_at_589_nm_by_polarisation": {"at 59° from c": 2.44, "at 17° from a": 2.48, "along b": 2.49}, "birefringence_at_long_wavelengths": 0.148, "birefringence_at_589_nm": 0.059, "abbe_number": null, "onset_of_direct_absorption_at_1_per_μm_eV": 2.29, "onset_above_band_gap_eV": 0.08, "onset_of_direct_absorption_at_10_per_μm_eV": 3.17, "direct_absorption_at_589_nm_per_μm": 0, "efficiency_of_an_ideal_solar_cell_0.5_μm_thick_by_direct_absorption_percent": 14.9}, "ground_state": {"method": "r²SCAN+rVV10", "program": "dft", "energy_above_hull_meV_per_atom": 22, "magnetic_order": "none"}, "notes_on_the_results": {"notes": ["Every transition is moved up by 0.56 eV, which makes the least direct gap 2.25 eV, as in HSE06. The band gap in HSE06 is 2.21 eV, and without phonons nothing is absorbed between the two.", "The transition across r²SCAN+rVV10's least direct gap, at the zone-boundary point k = (0, 0, 0.5), is weak: its Kane energy 2|p|²/m is 0.77 eV, as a mean over polarisations. The first transition at that point whose mean Kane energy is 1 eV or more lies 1.39 eV higher.", "Some polarisation reaches 1 per μm at 2.25 eV, and at 3.08 eV all of them do, a spread of 0.83 eV. The first polarisation lies nearly perpendicular to the bc plane and the last along b, 90° apart.", "Up to 9 eV, the mean ε₂, smoothed by 0.1 eV, has peaks of 2.7 at 3.4 eV, 7.5 at 5.7 eV, 6.5 at 7.0 eV and 5.7 at 8.2 eV.", "The mean index rises by 0.1610 from 656 to 486 nm, for an Abbe number of 9.1, which doesn't count, since the crystal absorbs at or near those wavelengths.", "Sunlight (AM1.5G) offers 10.5 mA/cm² above the band gap of 2.21 eV, of which a film 500 nm thick on a mirror, with no reflection at its front, absorbs 8.5. With only the radiative loss of a perfect absorber with that gap, a film's efficiency would be 14.9%."]}, "run_times": {"this_property": ["HSE06 single point with band energies (6 atoms, 60 k-points, bands at 5 k-points): 18 s on 16 vCPUs (Intel Xeon).", "r²SCAN+rVV10 single point with independent-particle optics (6 atoms, 80 k-points, 20-point k-mesh for the optics, 71 bands, k·p interpolation between the k-points): 45 s on 4 vCPUs (Intel Xeon).", "r²SCAN+rVV10 single point with independent-particle optics (6 atoms, 80 k-points, 1 k-point for the optics, 13 empty bands): 23 s on 4 vCPUs (Intel Xeon).", "Together these used 9.3 vCPU-minutes."]}}